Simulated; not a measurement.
{"material": "amorphous Ge₃₂Te₄₀Se₂₈", "family": "selector and phase-change alloys", "design": {"base": "Ge", "second": "Te", "second_percent": 40, "third": "Se", "third_percent": 28, "fourth": null, "fourth_percent": 0}, "nominal_atomic_percent": {"Ge": 32.0, "Se": 28.0, "Te": 40.0}, "method": "One cell of this glass, which learned potentials quenched from the melt and DFT then relaxed. One cell's values scatter about the glass's. The melts were cooled under a load, which was chosen to bring six trial glasses near their measured densities. So fast a quench leaves more disorder than a real glass has, and the composition may really crystallise or unmix. VASP then calculated the cells in r²SCAN+rVV10 at one k-point, without spin. A cell counts as relaxed if no force is over 0.15 eV/Å. A learned potential proposes how the ions follow a strain or a field, and directions in which it slides are pinned. That can leave one cell's modulus a fifth too high. The moduli are Voigt's averages, an upper bound. Neighbours are counted within 0.4 Å of the sum of their covalent radii but not across four-membered rings, and their means are over the atoms. The mean bond length averages each kind of bond's median. The formation energy is from the elements' crystals and molecules, whose runs had their own cutoff and k-meshes, with no correction. The electrons' responses are plain r²SCAN's. The spectrum is of independent electrons on a finer mesh, with the empty bands raised by HSE06's shift. Tauc's line is fitted where α is 100,000 to 400,000 per cm. The index is at 1550 nm, from that spectrum alone. The index leaves out the defects' absorption, below the Tauc gap or under 0.25 eV in r²SCAN. A nearly gapless cell's index can be a fifth from the others'.", "check_against_measurements": {"summary": "Against measurements on chalcogenide films and glasses, this method's mean error, and its root-mean-square error in a change, were: density 3% low and 4% (32 cases, and 1 with no value); Young's modulus 14% low and 20% (32 cases); index 7% high and 11% (18 cases); dielectric constant κ 4% high and 24% (8 cases, and 2 with no value); Tauc gap 22% low and 29% (27 cases). Over amorphous materials of all sorts, they were 1% high and 2% for 50 bond lengths, and 1% high and 13% for 53 coordination numbers. Between like materials the Tauc gap did no better than predicting no change. There were too few cases to judge dielectric constant κ. No formation energy or thermal conductivity was compared.", "properties": {"density": {"bar": "met", "least_change_taken_as_resolved": "10%"}, "Young's modulus": {"bar": "missed, with an error in a change of 20%, against a bar of 13% and 44% for predicting no change", "least_change_taken_as_resolved": "22%"}, "refractive index": {"bar": "missed, with an error in a change of 11%, against a bar of 3.5% and 22% for predicting no change", "least_change_taken_as_resolved": "13%"}, "mean bond length": {"bar": "missed, with an error in a change of 2.7% among films, against a bar of 2% and 22% for predicting no change", "least_change_taken_as_resolved": "4%"}, "mean coordination number": {"bar": "missed, with an error in a change of 13% (15% among films), against a bar of 10% and 69% for predicting no change", "least_change_taken_as_resolved": "17%"}}, "failed": {"Tauc gap, between like materials": "an error in a change of 29%, against a bar of 9% and 24% for predicting no change"}}, "atoms_in_the_cell": {"Ge": 32, "Se": 28, "Te": 40}, "density_g_per_cm3": 4.983, "youngs_modulus_gpa": 20.622, "mean_coordination": 2.62, "mean_bond_length_angstrom": 2.545, "formation_energy_ev_per_atom": -0.051, "static_dielectric_constant": 16.505, "refractive_index": 3.455, "tauc_gap_ev": 0.826, "bulk_modulus_gpa": 15.194, "shear_modulus_gpa": 8.095, "electronic_dielectric_constant": 10.469, "hse06_gap_between_levels_at_gamma_ev": 0.877, "failures": [], "structure_from_the_learned_potential": {"cubic_cell_side_angstrom": 14.713, "positions_angstrom": {"Ge": [[9.761, 5.378, 3.341], [6.15, 4.293, 2.282], [2.901, 6.503, 2.132], [12.629, 8.759, 12.201], [9.437, 3.658, 6.555], [9.131, 8.553, 13.443], [0.055, 4.438, 0.976], [0.774, 10.506, 13.837], [11.869, 2.97, 9.193], [10.225, 9.922, 6.424], [12.419, 1.652, 0.182], [6.889, 11.903, 4.968], [1.0, 2.858, 9.549], [3.787, 13.605, 10.562], [14.317, 13.569, 0.481], [3.502, 8.272, 7.256], [13.701, 0.015, 8.26], [4.637, 10.71, 12.851], [13.193, 4.856, 12.276], [4.414, 7.845, 10.633], [5.313, 1.407, 14.58], [7.259, 0.567, 3.068], [7.352, 12.677, 11.409], [4.119, 4.752, 8.696], [8.299, 13.592, 14.531], [10.403, 9.93, 9.634], [13.711, 6.587, 3.806], [14.568, 13.216, 5.746], [4.941, 14.352, 3.126], [0.378, 6.585, 9.362], [5.59, 7.202, 4.145], [3.711, 13.074, 6.433]], "Se": [[13.688, 12.411, 7.819], [4.146, 4.996, 3.644], [4.753, 7.942, 1.837], [4.517, 11.222, 10.549], [0.17, 2.294, 14.671], [10.528, 3.212, 2.838], [5.606, 11.748, 7.014], [12.566, 10.477, 10.537], [10.407, 4.666, 8.489], [3.01, 10.087, 14.523], [2.197, 5.236, 0.236], [12.508, 14.153, 13.819], [7.794, 6.103, 2.163], [5.588, 8.498, 12.621], [2.571, 13.739, 8.391], [9.109, 5.793, 5.573], [9.185, 14.146, 12.413], [8.609, 0.87, 1.108], [2.424, 6.083, 7.591], [10.219, 8.159, 8.026], [5.53, 8.265, 8.548], [3.809, 8.703, 5.022], [14.709, 8.318, 13.246], [4.339, 0.367, 5.331], [5.659, 3.89, 0.058], [6.864, 2.77, 3.952], [11.275, 9.351, 14.034], [0.102, 0.824, 6.309]], "Te": [[7.691, 9.68, 0.613], [13.977, 3.89, 7.905], [8.701, 2.663, 11.774], [14.532, 4.146, 3.559], [13.908, 0.509, 2.498], [1.802, 10.013, 8.081], [6.272, 14.415, 9.568], [3.224, 2.361, 8.282], [1.899, 11.808, 4.938], [1.869, 13.91, 13.904], [11.415, 7.266, 2.616], [13.305, 7.276, 6.31], [8.332, 9.333, 11.095], [12.155, 6.687, 10.709], [12.734, 9.828, 5.465], [6.338, 5.245, 7.459], [8.49, 14.0, 4.999], [5.968, 2.23, 10.783], [5.218, 11.778, 2.951], [7.197, 2.562, 7.339], [3.278, 0.959, 1.63], [1.874, 8.719, 10.549], [8.273, 9.679, 4.681], [14.166, 11.12, 1.281], [1.059, 4.747, 11.456], [0.698, 12.257, 11.923], [9.327, 11.727, 1.305], [9.732, 11.911, 8.049], [11.139, 0.676, 8.247], [12.625, 5.601, 0.007], [0.885, 8.096, 2.794], [8.55, 6.019, 13.755], [4.378, 5.324, 11.236], [8.464, 5.339, 11.073], [12.6, 13.226, 4.009], [3.743, 1.862, 12.433], [5.765, 13.046, 13.713], [11.796, 2.691, 11.827], [0.104, 0.646, 10.546], [10.997, 2.099, 5.185]]}}, "structure_relaxed_by_dft": {"cubic_cell_side_angstrom": 14.755, "positions_angstrom": {"Ge": [[9.777, 5.371, 3.4], [6.133, 4.269, 2.314], [2.871, 6.422, 2.281], [12.691, 8.796, 12.242], [9.429, 3.627, 6.622], [9.184, 8.595, 13.438], [14.637, 4.461, 1.063], [0.727, 10.581, 13.857], [12.096, 3.012, 9.167], [10.25, 9.948, 6.43], [12.365, 1.586, 0.43], [6.943, 11.896, 4.903], [1.56, 2.934, 9.85], [3.769, 13.789, 10.479], [14.343, 13.604, 0.488], [3.415, 8.281, 7.242], [13.901, 0.041, 8.241], [4.542, 10.789, 12.847], [13.083, 4.989, 12.437], [4.283, 7.91, 10.657], [5.338, 1.49, 14.599], [7.29, 0.479, 2.847], [7.229, 12.677, 11.423], [4.151, 4.794, 8.587], [8.431, 13.479, 14.46], [10.422, 9.996, 9.678], [13.642, 6.626, 3.9], [14.69, 13.239, 5.722], [4.981, 14.303, 2.997], [0.159, 6.523, 9.481], [5.602, 7.174, 4.163], [3.806, 13.088, 6.346]], "Se": [[13.803, 12.462, 7.805], [4.172, 4.925, 3.785], [4.708, 7.818, 1.815], [4.442, 11.361, 10.553], [0.032, 2.318, 0.044], [10.512, 3.197, 2.895], [5.668, 11.722, 6.937], [12.612, 10.505, 10.558], [10.452, 4.587, 8.585], [2.977, 10.21, 14.576], [2.076, 5.207, 0.399], [12.479, 14.186, 13.94], [7.812, 6.039, 2.202], [5.525, 8.599, 12.617], [2.671, 13.845, 8.262], [9.31, 5.791, 5.657], [9.322, 13.862, 12.312], [8.674, 0.795, 0.901], [2.362, 6.113, 7.585], [10.216, 8.221, 8.066], [5.421, 8.334, 8.574], [3.861, 8.742, 5.028], [0.015, 8.356, 13.311], [4.484, 0.312, 5.216], [5.51, 3.98, 0.102], [6.889, 2.635, 3.852], [11.318, 9.43, 14.053], [0.22, 0.807, 6.251]], "Te": [[7.702, 9.672, 0.565], [14.312, 3.849, 8.108], [9.02, 2.542, 11.844], [14.401, 4.169, 3.644], [13.938, 0.46, 2.568], [1.775, 10.09, 8.024], [6.318, 14.536, 9.585], [3.56, 2.377, 8.004], [1.968, 11.871, 4.833], [1.839, 13.973, 13.909], [11.334, 7.408, 2.8], [13.347, 7.285, 6.413], [8.317, 9.46, 11.117], [11.991, 6.748, 10.808], [12.786, 9.819, 5.549], [6.391, 5.513, 7.52], [8.5, 14.036, 4.859], [6.118, 2.292, 10.886], [5.234, 11.712, 2.902], [7.079, 2.752, 7.327], [3.284, 0.914, 1.586], [1.767, 8.837, 10.497], [8.349, 9.674, 4.646], [14.187, 11.154, 1.304], [0.828, 5.162, 11.809], [0.59, 12.348, 11.963], [9.34, 11.692, 1.356], [9.776, 11.949, 8.047], [11.337, 0.717, 8.248], [12.43, 5.569, 0.121], [0.899, 8.053, 3.023], [8.427, 6.11, 13.789], [4.206, 5.38, 11.168], [8.573, 5.182, 11.171], [12.662, 13.209, 4.061], [3.807, 1.94, 12.417], [5.807, 13.024, 13.8], [12.036, 2.628, 11.78], [0.308, 0.619, 10.461], [11.05, 2.113, 5.243]]}}, "run_times": ["melt and quench on a learned NEP in LAMMPS, and an anneal on PET-MAD-S 1.6, 6 runs (100 atoms): 1,005 to 1,067 s each on 4 vCPUs (AMD EPYC).", "r²SCAN+rVV10 relaxation in VASP, 6 runs (100 atoms): 582 to 2,028 s each on 16 vCPUs (AMD EPYC, Intel Xeon).", "r²SCAN response to a field in VASP, 4 runs (100 atoms): 1,343 to 4,058 s each on 16 vCPUs (AMD EPYC, Intel Xeon).", "r²SCAN+rVV10 force constants in VASP, 4 runs (100 atoms): 549 to 784 s each on 16 vCPUs (AMD EPYC).", "r²SCAN+rVV10 elastic constants in VASP, 6 runs (100 atoms): 669 to 1,291 s each on 16 vCPUs (AMD EPYC, Intel Xeon).", "HSE06 levels in VASP, 4 runs (100 atoms): 179 to 266 s each on 16 vCPUs (AMD EPYC, Intel Xeon).", "r²SCAN optical spectrum in VASP, 4 runs (100 atoms): 446 to 829 s each on 16 vCPUs (AMD EPYC, Intel Xeon)."]}